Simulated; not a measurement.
{"formula": "CaC2", "space_group": "I4/mmm", "property": "point defect", "of": {"defect": "Al on C's site"}, "method": {"name": "HSE06 supercell at one k-point, with the atoms held where r²SCAN left them after a search in PBEsol, and corrected for its size", "program": "VASP 6.6.1, with our DFT code for the band gap and the permittivities, and pydefect 0.10.1 for the correction"}, "notes": ["Charges from +3 to −1 were calculated, in a supercell of 48 atoms whose images lie 10.0 Å apart. There, at one mean-value k-point, away from Γ, VASP relaxed 15 defect structures with PBEsol, and then, with r²SCAN, the best at each charge that the defect held. A relaxation stops, often at its first step in the second functional, once it is predicted to gain under 4 meV more in the first or 8 meV in the second, and that gain is counted. One that runs out of steps may have up to 50 meV left. The size correction (after Kumagai and Oba) uses a static permittivity of 7.4 to 10.3 by axis.", "VASP then ran HSE06 on one of the defect's structures and on the perfect cell, with the atoms held. Those are the states that were stable in r²SCAN or might become so, and the hybrid hasn't tested any other charge. The valence-band top is the perfect cell's highest level, moved by r²SCAN's step from its k-point to the true top, and the gap of 2.6 eV is HSE06's by our DFT code.", "Only the nearest neighbours are listed, so longer bonds may be left out.", "The remaining notes are on the crystal's structure and ground state.", "The gap in r²SCAN is typically 20 to 30% too narrow, by our tests."], "caution": "Some of these results are doubtful; see the notes after them.", "values": {"host_band_gap_eV": 2.61, "stable_charges": null, "transition_levels": [{"charges": "+3/+2", "above_valence_band_eV": null, "below_conduction_band_eV": null}, {"charges": "+2/+1", "above_valence_band_eV": null, "below_conduction_band_eV": null}, {"charges": "+1/0", "above_valence_band_eV": null, "below_conduction_band_eV": null}]}, "structure": {"cell": {"a": 3.866, "c": 6.393}, "sites": [["Ca", "2a", 0, 0, 0], ["C", "4e", 0, 0, 0.4021]], "relaxed_in": "r²SCAN", "starting_structure": "a calculated one from the Materials Project"}, "ground_state": {"method": "r²SCAN", "program": "our DFT code", "energy_above_hull_meV_per_atom": 94, "magnetic_order": "none"}, "notes_on_the_results": {"notes": ["As the Fermi level rises through the gap, the defect's charge seems to go from +3 to +2, then +1, then 0. (+3/+2) isn't settled: at a charge of +2, its electron might trap itself in so polar a crystal, and no distortion that would trap it was calculated. (+2/+1) isn't settled: at a charge of +2, its electron might trap itself in so polar a crystal, and no distortion that would trap it was calculated. (+1/0) isn't settled: at a charge of +1, a further electron may well be held like the one before it, but this method can't show by how much. It isn't known whether the defect can turn negative.", "Counting from the valence-band top, the study from r²SCAN's energies, in the same gap, has (+3/+2) not settled; (+2/+1) not settled; (+1/0) not settled. Not all of that study's levels are settled.", "At a charge of +3, it has 4 C at 1.90 to 2.00 Å, where C had 1 C at 1.25 Å, and lies 1.6 Å off the site, and one C atom has moved 1.9 Å off its site.", "At a charge of +3 and +1 at least one starting structure didn't settle, or rearranged the whole cell, and is left out.", "HSE06 often makes so wide a gap too narrow, by a few tenths of an eV or, in the widest, by over 2 eV, so levels may lie further from one edge or both than is given, and one just inside the true gap may be missed.", "Another form of this crystal is 4 meV per atom lower, so this one may be unstable to a distortion that this supercell can't hold."], "on_the_method": {"known_error": "Only two deep acceptors' levels were checked, which were 0.06 and 0.13 eV deeper than measured."}}, "run_times": {"this_property": ["Our DFT code, r²SCAN single point (3 atoms, 200 k-points): 4 s on 4 vCPUs (AMD EPYC).", "Our DFT code, HSE06 single point with band energies (3 atoms, 6×6×6 k-mesh, bands at 3 k-points): 11 s on 16 vCPUs (AMD EPYC).", "Our DFT code, r²SCAN single point with band energies (3 atoms, 432 k-points, bands at 4 k-points): 4 s on 4 vCPUs (AMD EPYC).", "Our DFT code, r²SCAN DFPT Γ-point phonons, permittivity and Born charges with their ground state (3 atoms, 7×7×7 k-mesh, further k-points of its own for the field's response): 14 s on 4 vCPUs (AMD EPYC).", "pydefect, finite-size charge corrections, 21 runs: 2 to 3 s each on 4 vCPUs (AMD EPYC), summing to 52 s.", "Its runs, timed or not, include those on the perfect crystal, and the semilocal search for the defect's structures."]}}